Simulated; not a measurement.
{"formula": "BaSrCa2Te4", "space_group": "P2/m", "property": "infrared spectrum", "method": {"name": "r²SCAN+rVV10, from the harmonic vibrations at Γ and the Born charges, with the response to a field in r²SCAN", "program": "dft", "known_error": "In our tests of r²SCAN on 200 measured infrared and Raman lines of 41 crystals, half of the frequencies were within 1.6% and nine in ten within 7%, soft ones worst, but no intensity was compared with a measurement."}, "notes": ["By symmetry, the optical modes are 4Ag + 2Bg, seen in Raman spectra alone; and 5Au + 10Bu, seen in infrared spectra alone.", "Only a few kinds of bond are examined in naming a mode's motion, so it may also stretch others.", "The lines are at their harmonic, transverse frequencies. Stability away from Γ wasn't calculated. Intensities are areas, averaged over directions and for a mole of the formula as it's written. A relative one has the largest as 100, and is null where symmetry forbids the line. Brackets give the direction of the field that is absorbed. Only the main shares of the kinetic energy are given.", "The values leave out spin–orbit coupling.", "The remaining notes are on the crystal's structure and ground state.", "The gap in r²SCAN+rVV10 is typically 20 to 30% too narrow, by our tests.", "With spin–orbit coupling a gap in r²SCAN+rVV10 is usually too narrow, so it needn't be nearer the real one than the gap without."], "caution": "Some of these results are doubtful; see the notes after them.", "structure": {"cell": {"a": 8.077, "b": 4.66, "c": 8.091, "beta": 109.4}, "sites": [["Ba", "1a", 0, 0, 0], ["Sr", "1e", 0.5, 0.5, 0], ["Ca", "1f", 0, 0.5, 0.5], ["Ca", "1g", 0.5, 0, 0.5], ["Te", "2m", 0.2503, 0, 0.7331], ["Te", "2n", 0.2632, 0.5, 0.2716]], "relaxed_in": "r²SCAN+rVV10", "starting_structure": "a calculated one from the Alexandria database"}, "values": {"infrared_active_lines": 15, "strongest_line_cm-1": 119, "its_intensity_km_per_mol": 371, "total_intensity_km_per_mol": 1671, "highest_polar_longitudinal_frequency_cm-1": 212, "lines": [{"frequency_cm-1": 50, "symmetry": "Bu (⊥ b)", "relative_intensity": 0, "raman_active": false, "kinetic_energy": "Te 61%, Ba 20%"}, {"frequency_cm-1": 51, "symmetry": "Au (∥ b)", "relative_intensity": 0, "raman_active": false, "kinetic_energy": "Te 61%, Ba 20%"}, {"frequency_cm-1": 74, "symmetry": "Bu (⊥ b)", "relative_intensity": 1, "raman_active": false, "kinetic_energy": "Te 56%, Ba 30%"}, {"frequency_cm-1": 79, "symmetry": "Ag", "relative_intensity": null, "raman_active": true, "kinetic_energy": "Te 100%"}, {"frequency_cm-1": 81, "symmetry": "Bg", "relative_intensity": null, "raman_active": true, "kinetic_energy": "Te 100%"}, {"frequency_cm-1": 94, "symmetry": "Bg", "relative_intensity": null, "raman_active": true, "kinetic_energy": "Te 100%"}, {"frequency_cm-1": 95, "symmetry": "Ag", "relative_intensity": null, "raman_active": true, "kinetic_energy": "Te 100%"}, {"frequency_cm-1": 97, "symmetry": "Au (∥ b)", "relative_intensity": 18, "raman_active": false, "kinetic_energy": "Ba 55%, Te 24%"}, {"frequency_cm-1": 98, "symmetry": "Bu (⊥ b)", "relative_intensity": 20, "raman_active": false, "kinetic_energy": "Sr 39%, Ba 30%, Te 21%", "motion": "stretches Sr–Te"}, {"frequency_cm-1": 102, "symmetry": "Au (∥ b)", "relative_intensity": 3, "raman_active": false, "kinetic_energy": "Sr 63%, Te 16%", "motion": "stretches Sr–Te"}, {"frequency_cm-1": 106, "symmetry": "Bu (⊥ b)", "relative_intensity": 0, "raman_active": false, "kinetic_energy": "Te 34%, Ba 29%, Sr 20%", "motion": "stretches Sr–Te"}, {"frequency_cm-1": 106, "symmetry": "Ag", "relative_intensity": null, "raman_active": true, "kinetic_energy": "Te 100%"}, {"frequency_cm-1": 115, "symmetry": "Ag", "relative_intensity": null, "raman_active": true, "kinetic_energy": "Te 100%"}, {"frequency_cm-1": 119, "symmetry": "Bu (⊥ b)", "relative_intensity": 100, "raman_active": false, "kinetic_energy": "Sr 44%, Te 33%, Ba 18%", "motion": "stretches Sr–Te"}, {"frequency_cm-1": 127, "symmetry": "Bu (⊥ b)", "relative_intensity": 9, "raman_active": false, "kinetic_energy": "Sr 37%, Te 33%, Ba 21%", "motion": "stretches Sr–Te"}, {"frequency_cm-1": 138, "symmetry": "Au (∥ b)", "relative_intensity": 67, "raman_active": false, "kinetic_energy": "Ca 79%, Te 18%", "motion": "stretches Ca–Te"}, {"frequency_cm-1": 145, "symmetry": "Bu (⊥ b)", "relative_intensity": 82, "raman_active": false, "kinetic_energy": "Ca 79%, Te 16%", "motion": "stretches Ca–Te"}, {"frequency_cm-1": 154, "symmetry": "Bu (⊥ b)", "relative_intensity": 35, "raman_active": false, "kinetic_energy": "Ca 75%, Te 17%", "motion": "stretches Ca–Te"}, {"frequency_cm-1": 160, "symmetry": "Au (∥ b)", "relative_intensity": 64, "raman_active": false, "kinetic_energy": "Ca 81%, Te 18%", "motion": "stretches Ca–Te"}, {"frequency_cm-1": 190, "symmetry": "Bu (⊥ b)", "relative_intensity": 13, "raman_active": false, "kinetic_energy": "Ca 87%", "motion": "stretches Ca–Te"}, {"frequency_cm-1": 194, "symmetry": "Bu (⊥ b)", "relative_intensity": 36, "raman_active": false, "kinetic_energy": "Ca 88%", "motion": "stretches Ca–Te"}]}, "ground_state": {"method": "r²SCAN+rVV10", "program": "dft", "energy_above_hull_meV_per_atom": 22, "magnetic_order": "none"}, "notes_on_the_results": {"notes": ["The second strongest line, at 145 cm⁻¹, is 82% as strong as the strongest, so a small error could make them change places.", "The Born charges, as means over directions and each element's atoms, are 2.55 for Ba, 2.40 for Sr, 2.35 for Ca and −2.41 for Te."]}, "run_times": {"this_property": ["r²SCAN+rVV10 finite-difference Γ-point phonons with their ground state (8 atoms, 54 k-points): 42 s on 16 vCPUs (AMD EPYC).", "r²SCAN DFPT permittivity and Born charges with their ground state (8 atoms, 54 k-points, further k-points of its own for the field's response): 69 s on 16 vCPUs (Intel Xeon).", "Together these used 30 vCPU-minutes."]}}